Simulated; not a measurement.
{"formula": "CrAmCmHfO6", "space_group": "F-43m", "property": "magnetic ground state among collinear orders", "method": {"name": "r²SCAN+U (U = 1 eV on Cr)", "program": "dft", "known_error": "On oxides and halides with a U in our tests, it told rightly whether a magnet has a net moment or is an antiferromagnet in 158 of 184, missed measured ordered moments by 0.3 μB on average, and gave an order to 10 of 11 that really have none."}, "notes": ["The moments are spins alone, and a site's is that within a sphere whose radius is about 0.4 of its atom's shortest bond.", "The values with spin–orbit coupling rest on a further run, with no atom moved and the spins started along c. All the others leave it out.", "Nearly all the compounds of Am and Cm from which the hull is built are copies of like elements' compounds, so a missing competing phase is likelier than usual.", "A partly filled 5f shell has several states in r²SCAN, and a calculation can end in one that is up to 0.1 eV per atom above the lowest, with another gap and another ranking of the magnetic orders. In our tests against measurement, r²SCAN bound trivalent americium too weakly, by about 0.8 eV for each Am atom, and tetravalent by 0.4. So it can make americium divalent where it really isn't.", "The moments on americium are the spins alone, without the orbital moment. In trivalent americium, the usual kind, the orbital moment cancels the spin, so americium may really have no moment.", "r²SCAN puts the filled 5f levels of americium too high and the empty ones too low, so the real gap may be much wider than r²SCAN's, as it was by 1.5 to 2 eV in our tests of three dioxides.", "With spin–orbit coupling a gap in r²SCAN+U is usually too narrow, so it needn't be nearer the real one than the gap without."], "caution": "Some of these results are doubtful; see the notes after them.", "values": {"magnetic_order": "ferrimagnetic", "kind_of_order_is_decided_in_this_method": true, "net_moment_μB_per_formula_unit": 3.0, "magnetisation_T": 0.28, "site_moments_μB": {"Cr": 2.33, "Am": -6.41, "Cm": 6.65}, "with_spin_orbit": {"sizes_of_spin_moments_μB": {"Cr": 2.33, "Am": 6.21, "Cm": 6.43}, "net_spin_moment_μB_per_formula_unit": 2.98}, "without_it_on_the_same_k_points": {"sizes_of_spin_moments_μB": {"Cr": 2.33, "Am": 6.41, "Cm": 6.65}, "net_spin_moment_μB_per_formula_unit": 3.0}, "list_of_orders": [{"order": "the ground state's order (spins opposed in all of the Am–Cr pairs at 3.45 Å, none of the Cm–Cr pairs at 3.45 Å, none of the Am–Am pairs at 5.63 Å and none of the Cm–Cm pairs at 5.63 Å)", "energy_meV_per_magnetic_atom": -38}, {"order": "spins opposed in 3/4 of the Am–Cr pairs at 3.45 Å, 3/4 of the Cm–Cr pairs at 3.45 Å, half of the Am–Am pairs at 5.63 Å and half of the Cm–Cm pairs at 5.63 Å", "energy_meV_per_magnetic_atom": -29}, {"order": "spins opposed in 3/4 of the Am–Cr pairs at 3.45 Å, 1/4 of the Cm–Cr pairs at 3.45 Å, half of the Am–Am pairs at 5.63 Å and half of the Cm–Cm pairs at 5.63 Å", "energy_meV_per_magnetic_atom": -26}, {"order": "Am and Cm opposed to Cr (spins opposed in all of the Am–Cr pairs at 3.45 Å, all of the Cm–Cr pairs at 3.45 Å, none of the Am–Am pairs at 5.63 Å and none of the Cm–Cm pairs at 5.63 Å)", "energy_meV_per_magnetic_atom": -25}, {"order": "Cm opposed to Cr and Am (spins opposed in none of the Am–Cr pairs at 3.45 Å, all of the Cm–Cr pairs at 3.45 Å, none of the Am–Am pairs at 5.63 Å and none of the Cm–Cm pairs at 5.63 Å)", "energy_meV_per_magnetic_atom": -20}, {"order": "parallel spins", "energy_meV_per_magnetic_atom": 0}]}, "structure": {"cell": {"a": 7.958}, "sites": [["Cr", "4a", 0, 0, 0], ["Am", "4c", 0.25, 0.25, 0.25], ["Cm", "4d", 0.75, 0.75, 0.75], ["Hf", "4b", 0.5, 0.5, 0.5], ["O", "24f", 0.2443, 0, 0]], "relaxed_in": "r²SCAN+U (U = 1 eV on Cr)", "starting_structure": "a guess, made by putting other elements into another crystal's structure, with its cell estimated from like compounds, by learned potentials and a fit to DFT's volumes"}, "ground_state": {"method": "r²SCAN+U", "program": "dft", "energy_above_hull_meV_per_atom": 172}, "notes_on_the_results": {"notes": ["By their coarse meshes of k-points, the list's energies can be several meV off.", "The lowest calculated mixture of competing phases rests on the fitted energy of Cr, with which that metal's compounds are usually off by 0.1 eV for each of its atoms, and seldom by over 0.3. Alloys and other metal-rich compounds of Cr are left out in r²SCAN+U, and one of them might lower the mixture.", "Spins are opposed in all of the Am–Cr pairs at 3.45 Å and in none of the Cm–Cr pairs at 3.45 Å. The pairs that O bridges at over 140° are Am–O–Am at 5.63 Å (178°), all parallel; and Cm–O–Cm at 5.63 Å (178°), all parallel.", "This is the lowest state found from 18 collinear starts. The list's distances and energies, per Cr or Am or Cm atom, are from rougher runs with fewer k-points, on the structure relaxed from parallel spins. With the full k-points, and relaxed only where that promised a gain, this state lies 38 meV per Cr or Am or Cm atom below parallel spins. Relaxing this order promised next to no gain, so its structure is the one to which the parallel start relaxed. The list leaves out further states, from −25 up.", "The electrons with a U may settle in several states, and this is the lowest that a search found in this cell."]}}